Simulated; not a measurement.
{"material": "amorphous Ta₀.₈Hf₀.₂O₂.₄ on 4H-SiC", "family": "amorphous insulators on GaN and silicon carbide", "design": {"channel": "4H-SiC", "host": "Ta", "guest": "Hf", "share": 0.2, "nitrogen": 0}, "what": "one periodic stack of amorphous Ta₀.₈Hf₀.₂O₂.₄ and 4H-SiC(0001), with two interfaces", "formula": "Hf5Ta20C120H24O72Si120", "method": "Quenched from the melt with the learned potential PET-MAD, and partly relaxed in r²SCAN with the channel's inner planes held. The barriers use this stack's line-up, HSE06 edges for the channel, and dielectric-dependent PBE0 edges for the vibrating glass. The channel is two mirrored halves, whose backs are capped with hydrogen and face each other across a gap.", "check_against_measurements": {"summary": "Barriers for holes were compared with 18 photoemission values from three groups, mostly of simple oxides on GaN. A change of insulator within one group's values was 0.63 eV off, against 1.03 eV for predicting no change, but among the metal oxides alone it was hardly better than predicting no change. Barriers for electrons failed the same check (1.6 eV off, no better than no change), and oxynitrides, the interface's own dipole and the other properties are unchecked.", "properties": {"barrier for holes": {"bar": "missed, with an error in a change of 0.63 eV, where 0.5 was allowed and predicting no change gives 1.03", "least_change_taken_as_resolved": "0.65 eV"}}, "failed": {"barrier for electrons": "an error in a change of 1.63 eV, against a bar of 0.50 and 1.60 for predicting no change"}}, "known_limit": "Against 12 measured cases on GaN and SiC, ten of this method's conduction edges were within about 0.8 eV, as often high as low. MgO's was about 3 eV too low, and that of an oxide of Al and Ti 1.5 eV too high. So a change in the barrier for electrons between insulators was no better than predicting none.", "caveats": ["By our own rule, a cell is partly crystallised if its cations' strongest Bragg peak is over half a perfect crystal's. Glassy ones have 0.15 to 0.4 of it, and some lie between.", "The hybrid's gaps of these glasses can miss those of real films by about 2 eV either way. Silica's is 9.9 eV against a measured 8.9 (Afanas'ev and Stesmans, 2000), and MgO's barriers on GaN are 2.3 eV for holes and 0.1 for electrons, against a measured 1.2 and 2.8 (Supardan and colleagues, 2019)."], "quench_ps": 13.8, "partly_crystallised": false, "strongest_bragg_peak_of_the_cations": 0.312, "barriers_ev": {"electrons": 0.465, "holes": 2.156}, "r2scan_gap_at_one_k_point_ev": 2.645, "largest_force_left_ev_angstrom": 0.121, "structure_from_learned_potential": {"lattice_angstrom": [[9.228, 5.328, 0.0], [-9.228, 5.328, 0.0], [0.0, 0.0, 45.012]], "sites_fractional": [["Si", 0.998, 0.5024, 0.6091], ["Si", 0.1664, 0.8357, 0.6096], ["Si", 0.0011, 0.0064, 0.6073], ["Si", 0.1651, 0.3362, 0.6089], ["Si", 0.3311, 0.6663, 0.6096], ["Si", 0.3312, 0.1646, 0.6101], ["Si", 0.4961, 0.5008, 0.6098], ["Si", 0.6686, 0.8416, 0.6101], ["Si", 0.4953, 0.0011, 0.6099], ["Si", 0.6663, 0.3389, 0.6089], ["Si", 0.8302, 0.6685, 0.609], ["Si", 0.8307, 0.1711, 0.6073], ["C", 0.1645, 0.6682, 0.5957], ["C", 0.3313, 0.0001, 0.5946], ["C", 0.1683, 0.1701, 0.5949], ["C", 0.3321, 0.5016, 0.5943], ["C", 0.4995, 0.8362, 0.5963], ["C", 0.4977, 0.3342, 0.5959], ["C", 0.6646, 0.6705, 0.5964], ["C", 0.8333, 0.0043, 0.594], ["C", 0.6622, 0.1688, 0.5956], ["C", 0.8329, 0.5035, 0.5945], ["C", 0.9987, 0.8357, 0.596], ["C", 0.9984, 0.337, 0.5949], ["Si", 0.1663, 0.6668, 0.5533], ["Si", 0.3331, 0.9999, 0.553], ["Si", 0.1675, 0.1675, 0.553], ["Si", 0.3333, 0.5002, 0.553], ["Si", 0.4999, 0.8338, 0.5536], ["Si", 0.4992, 0.3332, 0.5535], ["Si", 0.666, 0.6674, 0.5536], ["Si", 0.8331, 0.0005, 0.5525], ["Si", 0.6652, 0.1668, 0.5531], ["Si", 0.8334, 0.5006, 0.5528], ["Si", 0.9999, 0.8336, 0.5532], ["Si", 0.0, 0.3344, 0.5529], ["C", 0.1667, 0.5, 0.539], ["C", 0.3333, 0.8333, 0.539], ["C", 0.1667, 1.0, 0.539], ["C", 0.3333, 0.3333, 0.539], ["C", 0.5, 0.6667, 0.539], ["C", 0.5, 0.1667, 0.539], ["C", 0.6667, 0.5, 0.539], ["C", 0.8333, 0.8333, 0.539], ["C", 0.6667, 1.0, 0.539], ["C", 0.8333, 0.3333, 0.539], ["C", 0.0, 0.6667, 0.539], ["C", 0.0, 0.1667, 0.539], ["Si", 0.1667, 0.5, 0.4969], ["Si", 0.3333, 0.8333, 0.4969], ["Si", 0.1667, 1.0, 0.4969], ["Si", 0.3333, 0.3333, 0.4969], ["Si", 0.5, 0.6667, 0.4969], ["Si", 0.5, 0.1667, 0.4969], ["Si", 0.6667, 0.5, 0.4969], ["Si", 0.8333, 0.8333, 0.4969], ["Si", 0.6667, 1.0, 0.4969], ["Si", 0.8333, 0.3333, 0.4969], ["Si", 0.0, 0.6667, 0.4969], ["Si", 0.0, 0.1667, 0.4969], ["C", 0.1667, 0.6667, 0.4829], ["C", 0.3333, 0.0, 0.4829], ["C", 0.1667, 0.1667, 0.4829], ["C", 0.3333, 0.5, 0.4829], ["C", 0.5, 0.8333, 0.4829], ["C", 0.5, 0.3333, 0.4829], ["C", 0.6667, 0.6667, 0.4829], ["C", 0.8333, 0.0, 0.4829], ["C", 0.6667, 0.1667, 0.4829], ["C", 0.8333, 0.5, 0.4829], ["C", 0.0, 0.8333, 0.4829], ["C", 0.0, 0.3333, 0.4829], ["Si", 0.1667, 0.6667, 0.441], ["Si", 0.3333, 0.0, 0.441], ["Si", 0.1667, 0.1667, 0.441], ["Si", 0.3333, 0.5, 0.441], ["Si", 0.5, 0.8333, 0.441], ["Si", 0.5, 0.3333, 0.441], ["Si", 0.6667, 0.6667, 0.441], ["Si", 0.8333, 0.0, 0.441], ["Si", 0.6667, 0.1667, 0.441], ["Si", 0.8333, 0.5, 0.441], ["Si", 0.0, 0.8333, 0.441], ["Si", 0.0, 0.3333, 0.441], ["C", 1.0, 0.5, 0.4271], ["C", 0.1667, 0.8333, 0.4271], ["C", 0.0, 0.0, 0.4271], ["C", 0.1667, 0.3333, 0.4271], ["C", 0.3333, 0.6667, 0.4271], ["C", 0.3333, 0.1667, 0.4271], ["C", 0.5, 0.5, 0.4271], ["C", 0.6667, 0.8333, 0.4271], ["C", 0.5, 1.0, 0.4271], ["C", 0.6667, 0.3333, 0.4271], ["C", 0.8333, 0.6667, 0.4271], ["C", 0.8333, 0.1667, 0.4271], ["Si", 1.0, 0.5, 0.3851], ["Si", 0.1667, 0.8333, 0.3851], ["Si", 0.0, 0.0, 0.3851], ["Si", 0.1667, 0.3333, 0.3851], ["Si", 0.3333, 0.6667, 0.3851], ["Si", 0.3333, 0.1667, 0.3851], ["Si", 0.5, 0.5, 0.3851], ["Si", 0.6667, 0.8333, 0.3851], ["Si", 0.5, 1.0, 0.3851], ["Si", 0.6667, 0.3333, 0.3851], ["Si", 0.8333, 0.6667, 0.3851], ["Si", 0.8333, 0.1667, 0.3851], ["C", 0.1667, 0.6667, 0.3711], ["C", 0.3333, 0.0, 0.3711], ["C", 0.1667, 0.1667, 0.3711], ["C", 0.3333, 0.5, 0.3711], ["C", 0.5, 0.8333, 0.3711], ["C", 0.5, 0.3333, 0.3711], ["C", 0.6667, 0.6667, 0.3711], ["C", 0.8333, 0.0, 0.3711], ["C", 0.6667, 0.1667, 0.3711], ["C", 0.8333, 0.5, 0.3711], ["C", 0.0, 0.8333, 0.3711], ["C", 0.0, 0.3333, 0.3711], ["H", 0.1667, 0.6667, 0.3473], ["H", 0.3333, 0.0, 0.3473], ["H", 0.1667, 0.1667, 0.3473], ["H", 0.3333, 0.5, 0.3473], ["H", 0.5, 0.8333, 0.3473], ["H", 0.5, 0.3333, 0.3473], ["H", 0.6667, 0.6667, 0.3473], ["H", 0.8333, 0.0, 0.3473], ["H", 0.6667, 0.1667, 0.3473], ["H", 0.8333, 0.5, 0.3473], ["H", 0.0, 0.8333, 0.3473], ["H", 0.0, 0.3333, 0.3473], ["Si", 0.9949, 0.497, 0.9977], ["Si", 0.1682, 0.8334, 0.0023], ["Si", 0.0039, 0.0, 0.0013], ["Si", 0.171, 0.3362, 0.9984], ["Si", 0.3339, 0.6709, 0.0], ["Si", 0.3363, 0.1692, 0.9991], ["Si", 0.5031, 0.5028, 0.0006], ["Si", 0.6684, 0.8334, 0.0014], ["Si", 0.5014, 0.0002, 0.0011], ["Si", 0.6676, 0.3355, 0.9998], ["Si", 0.8388, 0.6681, 0.0004], ["Si", 0.8385, 0.1652, 0.9997], ["C", 0.1642, 0.6639, 0.0137], ["C", 0.3349, 0.0022, 0.0143], ["C", 0.1692, 0.1688, 0.0135], ["C", 0.3351, 0.5034, 0.0134], ["C", 0.5023, 0.8339, 0.0146], ["C", 0.5009, 0.3343, 0.0142], ["C", 0.6706, 0.6679, 0.0137], ["C", 0.8359, 0.9992, 0.0147], ["C", 0.6706, 0.1678, 0.013], ["C", 0.8337, 0.5006, 0.0143], ["C", 0.0026, 0.8341, 0.015], ["C", 0.0029, 0.3343, 0.0125], ["Si", 0.1656, 0.6653, 0.0558], ["Si", 0.3336, 0.0009, 0.0561], ["Si", 0.1673, 0.1675, 0.0556], ["Si", 0.3331, 0.5004, 0.0556], ["Si", 0.5003, 0.8332, 0.0563], ["Si", 0.5, 0.3333, 0.0558], ["Si", 0.6674, 0.6666, 0.056], ["Si", 0.8338, 0.0001, 0.0563], ["Si", 0.6677, 0.1672, 0.0555], ["Si", 0.8335, 0.5001, 0.0558], ["Si", 0.0003, 0.8333, 0.0565], ["Si", 0.0007, 0.3338, 0.0551], ["C", 0.1667, 0.5, 0.0698], ["C", 0.3333, 0.8333, 0.0698], ["C", 0.1667, 1.0, 0.0698], ["C", 0.3333, 0.3333, 0.0698], ["C", 0.5, 0.6667, 0.0698], ["C", 0.5, 0.1667, 0.0698], ["C", 0.6667, 0.5, 0.0698], ["C", 0.8333, 0.8333, 0.0698], ["C", 0.6667, 1.0, 0.0698], ["C", 0.8333, 0.3333, 0.0698], ["C", 0.0, 0.6667, 0.0698], ["C", 0.0, 0.1667, 0.0698], ["Si", 0.1667, 0.5, 0.1119], ["Si", 0.3333, 0.8333, 0.1119], ["Si", 0.1667, 1.0, 0.1119], ["Si", 0.3333, 0.3333, 0.1119], ["Si", 0.5, 0.6667, 0.1119], ["Si", 0.5, 0.1667, 0.1119], ["Si", 0.6667, 0.5, 0.1119], ["Si", 0.8333, 0.8333, 0.1119], ["Si", 0.6667, 1.0, 0.1119], ["Si", 0.8333, 0.3333, 0.1119], ["Si", 0.0, 0.6667, 0.1119], ["Si", 0.0, 0.1667, 0.1119], ["C", 0.1667, 0.6667, 0.1259], ["C", 0.3333, 0.0, 0.1259], ["C", 0.1667, 0.1667, 0.1259], ["C", 0.3333, 0.5, 0.1259], ["C", 0.5, 0.8333, 0.1259], ["C", 0.5, 0.3333, 0.1259], ["C", 0.6667, 0.6667, 0.1259], ["C", 0.8333, 0.0, 0.1259], ["C", 0.6667, 0.1667, 0.1259], ["C", 0.8333, 0.5, 0.1259], ["C", 0.0, 0.8333, 0.1259], ["C", 0.0, 0.3333, 0.1259], ["Si", 0.1667, 0.6667, 0.1678], ["Si", 0.3333, 0.0, 0.1678], ["Si", 0.1667, 0.1667, 0.1678], ["Si", 0.3333, 0.5, 0.1678], ["Si", 0.5, 0.8333, 0.1678], ["Si", 0.5, 0.3333, 0.1678], ["Si", 0.6667, 0.6667, 0.1678], ["Si", 0.8333, 0.0, 0.1678], ["Si", 0.6667, 0.1667, 0.1678], ["Si", 0.8333, 0.5, 0.1678], ["Si", 0.0, 0.8333, 0.1678], ["Si", 0.0, 0.3333, 0.1678], ["C", 1.0, 0.5, 0.1817], ["C", 0.1667, 0.8333, 0.1817], ["C", 0.0, 0.0, 0.1817], ["C", 0.1667, 0.3333, 0.1817], ["C", 0.3333, 0.6667, 0.1817], ["C", 0.3333, 0.1667, 0.1817], ["C", 0.5, 0.5, 0.1817], ["C", 0.6667, 0.8333, 0.1817], ["C", 0.5, 1.0, 0.1817], ["C", 0.6667, 0.3333, 0.1817], ["C", 0.8333, 0.6667, 0.1817], ["C", 0.8333, 0.1667, 0.1817], ["Si", 1.0, 0.5, 0.2238], ["Si", 0.1667, 0.8333, 0.2238], ["Si", 0.0, 0.0, 0.2238], ["Si", 0.1667, 0.3333, 0.2238], ["Si", 0.3333, 0.6667, 0.2238], ["Si", 0.3333, 0.1667, 0.2238], ["Si", 0.5, 0.5, 0.2238], ["Si", 0.6667, 0.8333, 0.2238], ["Si", 0.5, 1.0, 0.2238], ["Si", 0.6667, 0.3333, 0.2238], ["Si", 0.8333, 0.6667, 0.2238], ["Si", 0.8333, 0.1667, 0.2238], ["C", 0.1667, 0.6667, 0.2378], ["C", 0.3333, 0.0, 0.2378], ["C", 0.1667, 0.1667, 0.2378], ["C", 0.3333, 0.5, 0.2378], ["C", 0.5, 0.8333, 0.2378], ["C", 0.5, 0.3333, 0.2378], ["C", 0.6667, 0.6667, 0.2378], ["C", 0.8333, 0.0, 0.2378], ["C", 0.6667, 0.1667, 0.2378], ["C", 0.8333, 0.5, 0.2378], ["C", 0.0, 0.8333, 0.2378], ["C", 0.0, 0.3333, 0.2378], ["H", 0.1667, 0.6667, 0.2615], ["H", 0.3333, 0.0, 0.2615], ["H", 0.1667, 0.1667, 0.2615], ["H", 0.3333, 0.5, 0.2615], ["H", 0.5, 0.8333, 0.2615], ["H", 0.5, 0.3333, 0.2615], ["H", 0.6667, 0.6667, 0.2615], ["H", 0.8333, 0.0, 0.2615], ["H", 0.6667, 0.1667, 0.2615], ["H", 0.8333, 0.5, 0.2615], ["H", 0.0, 0.8333, 0.2615], ["H", 0.0, 0.3333, 0.2615], ["Ta", 0.2317, 0.4597, 0.7944], ["O", 0.969, 0.4852, 0.9622], ["O", 0.9884, 0.7411, 0.8006], ["O", 0.1622, 0.5219, 0.7042], ["O", 0.2105, 0.7284, 0.7586], ["O", 0.6578, 0.4708, 0.9077], ["O", 0.6446, 0.9775, 0.8536], ["O", 0.6985, 0.3761, 0.767], ["O", 0.9981, 0.9856, 0.9645], ["O", 0.5124, 0.8925, 0.8026], ["Ta", 0.8267, 0.9788, 0.9406], ["O", 0.7534, 0.0154, 0.9075], ["Ta", 0.938, 0.6501, 0.8398], ["O", 0.103, 0.1997, 0.747], ["O", 0.8434, 0.8979, 0.6967], ["O", 0.0851, 0.8335, 0.8579], ["O", 0.7192, 0.1677, 0.806], ["O", 0.6775, 0.8399, 0.9641], ["O", 0.3899, 0.4008, 0.897], ["Ta", 0.598, 0.2585, 0.7297], ["O", 0.2518, 0.5047, 0.7543], ["Ta", 0.8602, 0.036, 0.6662], ["O", 0.4826, 0.985, 0.9655], ["O", 0.0662, 0.5906, 0.8588], ["O", 0.2986, 0.332, 0.7994], ["Hf", 0.3267, 0.4958, 0.6694], ["Ta", 0.2061, 0.7686, 0.8756], ["O", 0.4899, 0.1867, 0.8012], ["Ta", 0.3262, 0.9872, 0.6718], ["O", 0.6672, 0.3419, 0.964], ["Ta", 0.509, 0.0492, 0.8214], ["O", 0.9062, 0.8841, 0.9151], ["O", 0.5511, 0.6772, 0.8684], ["O", 0.9816, 0.5022, 0.6468], ["O", 0.3404, 0.1826, 0.9627], ["O", 0.9271, 0.6737, 0.7011], ["O", 0.0383, 0.387, 0.8044], ["O", 0.3248, 0.8453, 0.7015], ["O", 0.9994, 0.0227, 0.6443], ["Ta", 0.6396, 0.0935, 0.8877], ["O", 0.356, 0.6119, 0.8194], ["O", 0.1635, 0.3414, 0.6445], ["Ta", 0.1603, 0.8444, 0.7791], ["O", 0.7816, 0.6298, 0.8597], ["Hf", 0.2535, 0.1725, 0.7244], ["Ta", 0.8407, 0.3401, 0.7883], ["O", 0.5024, 0.5056, 0.9644], ["O", 0.6744, 0.7815, 0.8101], ["O", 0.5663, 0.5584, 0.7701], ["O", 0.326, 0.1394, 0.6461], ["O", 0.2953, 0.9432, 0.8072], ["O", 0.3724, 0.8432, 0.8525], ["O", 0.1413, 0.9889, 0.6963], ["O", 0.3331, 0.6979, 0.9642], ["Ta", 0.335, 0.846, 0.9386], ["O", 0.9365, 0.3437, 0.7504], ["O", 0.685, 0.3633, 0.6453], ["O", 0.5458, 0.1511, 0.8591], ["O", 0.1693, 0.8354, 0.965], ["O", 0.7443, 0.3865, 0.7022], ["O", 0.6233, 0.1143, 0.7384], ["O", 0.2793, 0.7028, 0.9084], ["Ta", 0.8368, 0.511, 0.6687], ["O", 0.8263, 0.6564, 0.6459], ["O", 0.9579, 0.6408, 0.913], ["O", 0.6946, 0.8765, 0.6463], ["O", 0.7679, 0.275, 0.9044], ["Ta", 0.5687, 0.5089, 0.8746], ["O", 0.3249, 0.6539, 0.6452], ["O", 0.8496, 0.1422, 0.9635], ["Ta", 0.3283, 0.6936, 0.7237], ["O", 0.1916, 0.3407, 0.9621], ["O", 0.8457, 0.4693, 0.8177], ["Hf", 0.5032, 0.3699, 0.7932], ["Ta", 0.9635, 0.8479, 0.7163], ["O", 0.8284, 0.8075, 0.7502], ["O", 0.4812, 0.9845, 0.911], ["O", 0.2526, 0.3308, 0.7021], ["Ta", 0.53, 0.7846, 0.8357], ["O", 0.8617, 0.6821, 0.964], ["O", 0.4769, 0.9996, 0.6469], ["O", 0.4428, 0.65, 0.7006], ["O", 0.4244, 0.1492, 0.702], ["Hf", 0.3583, 0.3521, 0.9399], ["Ta", 0.6489, 0.7519, 0.7684], ["Ta", 0.0069, 0.8053, 0.9338], ["O", 0.8273, 0.1688, 0.6437], ["Hf", 0.8038, 0.4397, 0.9307], ["O", 0.1228, 0.9505, 0.7502], ["Ta", 0.0677, 0.3279, 0.7241], ["O", 0.1998, 0.8897, 0.9129], ["O", 0.4296, 0.2688, 0.7503], ["O", 0.4844, 0.4962, 0.6459], ["O", 0.9388, 0.1879, 0.6969], ["O", 0.5321, 0.4217, 0.8374], ["O", 0.1762, 0.8451, 0.6463], ["O", 0.5074, 0.7777, 0.7503]]}, "structure_after_r2scan": {"lattice_angstrom": [[9.228, 5.328, 0.0], [-9.228, 5.328, 0.0], [0.0, 0.0, 45.012]], "sites_fractional": [["Si", 0.9984, 0.5009, 0.6086], ["Si", 0.1668, 0.834, 0.6092], ["Si", 0.0007, 0.0045, 0.6071], ["Si", 0.1659, 0.3351, 0.6087], ["Si", 0.3317, 0.6646, 0.6093], ["Si", 0.3314, 0.1625, 0.6099], ["Si", 0.4965, 0.4991, 0.6094], ["Si", 0.6681, 0.8384, 0.6095], ["Si", 0.496, 0.9996, 0.6094], ["Si", 0.6668, 0.3376, 0.6085], ["Si", 0.8307, 0.6669, 0.6086], ["Si", 0.8312, 0.1686, 0.6074], ["C", 0.1652, 0.6669, 0.5955], ["C", 0.3317, 0.9987, 0.5943], ["C", 0.1682, 0.1685, 0.595], ["C", 0.3326, 0.5002, 0.594], ["C", 0.4997, 0.8346, 0.596], ["C", 0.4978, 0.3324, 0.5958], ["C", 0.6649, 0.6685, 0.596], ["C", 0.8331, 0.0021, 0.5938], ["C", 0.6633, 0.1676, 0.5956], ["C", 0.8334, 0.5023, 0.5941], ["C", 0.9991, 0.8346, 0.5959], ["C", 0.9985, 0.3351, 0.5949], ["Si", 0.1664, 0.6665, 0.5532], ["Si", 0.3331, 0.9996, 0.5529], ["Si", 0.1675, 0.1673, 0.553], ["Si", 0.3333, 0.4999, 0.5529], ["Si", 0.4999, 0.8334, 0.5535], ["Si", 0.4991, 0.3327, 0.5534], ["Si", 0.666, 0.667, 0.5534], ["Si", 0.8331, 0.0001, 0.5525], ["Si", 0.6655, 0.1666, 0.5531], ["Si", 0.8334, 0.5004, 0.5526], ["Si", 0.9999, 0.8334, 0.5531], ["Si", 1.0, 0.334, 0.5529], ["C", 0.1667, 0.5, 0.539], ["C", 0.3333, 0.8333, 0.539], ["C", 0.1667, 1.0, 0.539], ["C", 0.3333, 0.3333, 0.539], ["C", 0.5, 0.6667, 0.539], ["C", 0.5, 0.1667, 0.539], ["C", 0.6667, 0.5, 0.539], ["C", 0.8333, 0.8333, 0.539], ["C", 0.6667, 1.0, 0.539], ["C", 0.8333, 0.3333, 0.539], ["C", 0.0, 0.6667, 0.539], ["C", 0.0, 0.1667, 0.539], ["Si", 0.1667, 0.5, 0.4969], ["Si", 0.3333, 0.8333, 0.4969], ["Si", 0.1667, 1.0, 0.4969], ["Si", 0.3333, 0.3333, 0.4969], ["Si", 0.5, 0.6667, 0.4969], ["Si", 0.5, 0.1667, 0.4969], ["Si", 0.6667, 0.5, 0.4969], ["Si", 0.8333, 0.8333, 0.4969], ["Si", 0.6667, 1.0, 0.4969], ["Si", 0.8333, 0.3333, 0.4969], ["Si", 0.0, 0.6667, 0.4969], ["Si", 0.0, 0.1667, 0.4969], ["C", 0.1667, 0.6667, 0.4829], ["C", 0.3333, 0.0, 0.4829], ["C", 0.1667, 0.1667, 0.4829], ["C", 0.3333, 0.5, 0.4829], ["C", 0.5, 0.8333, 0.4829], ["C", 0.5, 0.3333, 0.4829], ["C", 0.6667, 0.6667, 0.4829], ["C", 0.8333, 0.0, 0.4829], ["C", 0.6667, 0.1667, 0.4829], ["C", 0.8333, 0.5, 0.4829], ["C", 0.0, 0.8333, 0.4829], ["C", 0.0, 0.3333, 0.4829], ["Si", 0.1667, 0.6667, 0.441], ["Si", 0.3333, 0.0, 0.441], ["Si", 0.1667, 0.1667, 0.441], ["Si", 0.3333, 0.5, 0.441], ["Si", 0.5, 0.8333, 0.441], ["Si", 0.5, 0.3333, 0.441], ["Si", 0.6667, 0.6667, 0.441], ["Si", 0.8333, 0.0, 0.441], ["Si", 0.6667, 0.1667, 0.441], ["Si", 0.8333, 0.5, 0.441], ["Si", 0.0, 0.8333, 0.441], ["Si", 0.0, 0.3333, 0.441], ["C", 1.0, 0.5, 0.4271], ["C", 0.1667, 0.8333, 0.4271], ["C", 0.0, 0.0, 0.4271], ["C", 0.1667, 0.3333, 0.4271], ["C", 0.3333, 0.6667, 0.4271], ["C", 0.3333, 0.1667, 0.4271], ["C", 0.5, 0.5, 0.4271], ["C", 0.6667, 0.8333, 0.4271], ["C", 0.5, 1.0, 0.4271], ["C", 0.6667, 0.3333, 0.4271], ["C", 0.8333, 0.6667, 0.4271], ["C", 0.8333, 0.1667, 0.4271], ["Si", 1.0, 0.5, 0.3851], ["Si", 0.1667, 0.8333, 0.3851], ["Si", 0.0, 0.0, 0.3851], ["Si", 0.1667, 0.3333, 0.3851], ["Si", 0.3333, 0.6667, 0.3851], ["Si", 0.3333, 0.1667, 0.3851], ["Si", 0.5, 0.5, 0.3851], ["Si", 0.6667, 0.8333, 0.3851], ["Si", 0.5, 1.0, 0.3851], ["Si", 0.6667, 0.3333, 0.3851], ["Si", 0.8333, 0.6667, 0.3851], ["Si", 0.8333, 0.1667, 0.3851], ["C", 0.1667, 0.6667, 0.3711], ["C", 0.3333, 0.0, 0.3711], ["C", 0.1667, 0.1667, 0.3711], ["C", 0.3333, 0.5, 0.3711], ["C", 0.5, 0.8333, 0.3711], ["C", 0.5, 0.3333, 0.3711], ["C", 0.6667, 0.6667, 0.3711], ["C", 0.8333, 0.0, 0.3711], ["C", 0.6667, 0.1667, 0.3711], ["C", 0.8333, 0.5, 0.3711], ["C", 0.0, 0.8333, 0.3711], ["C", 0.0, 0.3333, 0.3711], ["H", 0.1667, 0.6667, 0.3473], ["H", 0.3333, 0.0, 0.3473], ["H", 0.1667, 0.1667, 0.3473], ["H", 0.3333, 0.5, 0.3473], ["H", 0.5, 0.8333, 0.3473], ["H", 0.5, 0.3333, 0.3473], ["H", 0.6667, 0.6667, 0.3473], ["H", 0.8333, 0.0, 0.3473], ["H", 0.6667, 0.1667, 0.3473], ["H", 0.8333, 0.5, 0.3473], ["H", 0.0, 0.8333, 0.3473], ["H", 0.0, 0.3333, 0.3473], ["Si", 0.9938, 0.4942, 0.9976], ["Si", 0.1671, 0.831, 0.0025], ["Si", 0.003, 0.9988, 0.0012], ["Si", 0.1695, 0.3339, 0.9985], ["Si", 0.3334, 0.6682, 0.0009], ["Si", 0.3348, 0.1669, 0.9994], ["Si", 0.5016, 0.5002, 0.0003], ["Si", 0.667, 0.8317, 0.0009], ["Si", 0.4992, 0.9979, 0.0006], ["Si", 0.6662, 0.3333, 0.9996], ["Si", 0.8374, 0.6656, 0.0002], ["Si", 0.837, 0.1632, 0.9993], ["C", 0.1631, 0.6619, 0.0138], ["C", 0.3337, 0.0003, 0.0142], ["C", 0.168, 0.1669, 0.0135], ["C", 0.3343, 0.501, 0.0135], ["C", 0.5021, 0.833, 0.0145], ["C", 0.5001, 0.3326, 0.014], ["C", 0.6694, 0.6663, 0.0132], ["C", 0.8346, 0.9975, 0.0144], ["C", 0.669, 0.1657, 0.0125], ["C", 0.8326, 0.4986, 0.014], ["C", 0.0014, 0.8325, 0.0147], ["C", 0.0016, 0.332, 0.0124], ["Si", 0.1652, 0.6648, 0.0558], ["Si", 0.3334, 0.0006, 0.0561], ["Si", 0.167, 0.167, 0.0557], ["Si", 0.333, 0.4999, 0.0556], ["Si", 0.5006, 0.8333, 0.0562], ["Si", 0.4999, 0.3331, 0.0558], ["Si", 0.6671, 0.6662, 0.0558], ["Si", 0.8335, 0.9997, 0.0562], ["Si", 0.6674, 0.1666, 0.0553], ["Si", 0.8332, 0.4997, 0.0557], ["Si", 0.0001, 0.833, 0.0564], ["Si", 0.0004, 0.3333, 0.0551], ["C", 0.1667, 0.5, 0.0698], ["C", 0.3333, 0.8333, 0.0698], ["C", 0.1667, 1.0, 0.0698], ["C", 0.3333, 0.3333, 0.0698], ["C", 0.5, 0.6667, 0.0698], ["C", 0.5, 0.1667, 0.0698], ["C", 0.6667, 0.5, 0.0698], ["C", 0.8333, 0.8333, 0.0698], ["C", 0.6667, 1.0, 0.0698], ["C", 0.8333, 0.3333, 0.0698], ["C", 0.0, 0.6667, 0.0698], ["C", 0.0, 0.1667, 0.0698], ["Si", 0.1667, 0.5, 0.1119], ["Si", 0.3333, 0.8333, 0.1119], ["Si", 0.1667, 1.0, 0.1119], ["Si", 0.3333, 0.3333, 0.1119], ["Si", 0.5, 0.6667, 0.1119], ["Si", 0.5, 0.1667, 0.1119], ["Si", 0.6667, 0.5, 0.1119], ["Si", 0.8333, 0.8333, 0.1119], ["Si", 0.6667, 1.0, 0.1119], ["Si", 0.8333, 0.3333, 0.1119], ["Si", 0.0, 0.6667, 0.1119], ["Si", 0.0, 0.1667, 0.1119], ["C", 0.1667, 0.6667, 0.1259], ["C", 0.3333, 0.0, 0.1259], ["C", 0.1667, 0.1667, 0.1259], ["C", 0.3333, 0.5, 0.1259], ["C", 0.5, 0.8333, 0.1259], ["C", 0.5, 0.3333, 0.1259], ["C", 0.6667, 0.6667, 0.1259], ["C", 0.8333, 0.0, 0.1259], ["C", 0.6667, 0.1667, 0.1259], ["C", 0.8333, 0.5, 0.1259], ["C", 0.0, 0.8333, 0.1259], ["C", 0.0, 0.3333, 0.1259], ["Si", 0.1667, 0.6667, 0.1678], ["Si", 0.3333, 0.0, 0.1678], ["Si", 0.1667, 0.1667, 0.1678], ["Si", 0.3333, 0.5, 0.1678], ["Si", 0.5, 0.8333, 0.1678], ["Si", 0.5, 0.3333, 0.1678], ["Si", 0.6667, 0.6667, 0.1678], ["Si", 0.8333, 0.0, 0.1678], ["Si", 0.6667, 0.1667, 0.1678], ["Si", 0.8333, 0.5, 0.1678], ["Si", 0.0, 0.8333, 0.1678], ["Si", 0.0, 0.3333, 0.1678], ["C", 1.0, 0.5, 0.1817], ["C", 0.1667, 0.8333, 0.1817], ["C", 0.0, 0.0, 0.1817], ["C", 0.1667, 0.3333, 0.1817], ["C", 0.3333, 0.6667, 0.1817], ["C", 0.3333, 0.1667, 0.1817], ["C", 0.5, 0.5, 0.1817], ["C", 0.6667, 0.8333, 0.1817], ["C", 0.5, 1.0, 0.1817], ["C", 0.6667, 0.3333, 0.1817], ["C", 0.8333, 0.6667, 0.1817], ["C", 0.8333, 0.1667, 0.1817], ["Si", 1.0, 0.5, 0.2238], ["Si", 0.1667, 0.8333, 0.2238], ["Si", 0.0, 0.0, 0.2238], ["Si", 0.1667, 0.3333, 0.2238], ["Si", 0.3333, 0.6667, 0.2238], ["Si", 0.3333, 0.1667, 0.2238], ["Si", 0.5, 0.5, 0.2238], ["Si", 0.6667, 0.8333, 0.2238], ["Si", 0.5, 1.0, 0.2238], ["Si", 0.6667, 0.3333, 0.2238], ["Si", 0.8333, 0.6667, 0.2238], ["Si", 0.8333, 0.1667, 0.2238], ["C", 0.1667, 0.6667, 0.2378], ["C", 0.3333, 0.0, 0.2378], ["C", 0.1667, 0.1667, 0.2378], ["C", 0.3333, 0.5, 0.2378], ["C", 0.5, 0.8333, 0.2378], ["C", 0.5, 0.3333, 0.2378], ["C", 0.6667, 0.6667, 0.2378], ["C", 0.8333, 0.0, 0.2378], ["C", 0.6667, 0.1667, 0.2378], ["C", 0.8333, 0.5, 0.2378], ["C", 0.0, 0.8333, 0.2378], ["C", 0.0, 0.3333, 0.2378], ["H", 0.1667, 0.6667, 0.2615], ["H", 0.3333, 0.0, 0.2615], ["H", 0.1667, 0.1667, 0.2615], ["H", 0.3333, 0.5, 0.2615], ["H", 0.5, 0.8333, 0.2615], ["H", 0.5, 0.3333, 0.2615], ["H", 0.6667, 0.6667, 0.2615], ["H", 0.8333, 0.0, 0.2615], ["H", 0.6667, 0.1667, 0.2615], ["H", 0.8333, 0.5, 0.2615], ["H", 0.0, 0.8333, 0.2615], ["H", 0.0, 0.3333, 0.2615], ["Ta", 0.228, 0.4287, 0.7923], ["O", 0.9675, 0.4796, 0.962], ["O", 0.9952, 0.7194, 0.7994], ["O", 0.1697, 0.5207, 0.7036], ["O", 0.231, 0.7385, 0.7587], ["O", 0.6634, 0.468, 0.907], ["O", 0.6286, 0.9532, 0.8531], ["O", 0.7063, 0.3639, 0.7648], ["O", 0.9973, 0.9849, 0.9641], ["O", 0.485, 0.8628, 0.804], ["Ta", 0.8289, 0.9767, 0.9407], ["O", 0.7663, 0.0159, 0.9057], ["Ta", 0.9303, 0.6247, 0.8383], ["O", 0.1079, 0.1967, 0.7466], ["O", 0.8513, 0.8973, 0.6979], ["O", 0.0798, 0.8021, 0.8568], ["O", 0.7239, 0.1399, 0.8027], ["O", 0.6762, 0.8377, 0.9633], ["O", 0.3856, 0.377, 0.8967], ["Ta", 0.6028, 0.2494, 0.7282], ["O", 0.2549, 0.4979, 0.7537], ["Ta", 0.855, 0.0251, 0.6664], ["O", 0.477, 0.9808, 0.9648], ["O", 0.0359, 0.5482, 0.8606], ["O", 0.2983, 0.3027, 0.7963], ["Hf", 0.3305, 0.495, 0.6691], ["Ta", 0.1792, 0.722, 0.8784], ["O", 0.5049, 0.1737, 0.7967], ["Ta", 0.3276, 0.9821, 0.6712], ["O", 0.6647, 0.3379, 0.9636], ["Ta", 0.5217, 0.0417, 0.8195], ["O", 0.907, 0.8769, 0.9152], ["O", 0.5423, 0.6526, 0.8684], ["O", 0.9831, 0.5015, 0.6461], ["O", 0.3374, 0.1775, 0.9628], ["O", 0.9288, 0.6708, 0.701], ["O", 0.0346, 0.358, 0.8024], ["O", 0.3321, 0.8406, 0.7005], ["O", 0.9955, 0.0177, 0.6442], ["Ta", 0.6346, 0.0741, 0.8876], ["O", 0.3508, 0.5778, 0.8175], ["O", 0.1673, 0.3415, 0.6444], ["Ta", 0.1713, 0.8428, 0.7808], ["O", 0.7712, 0.6083, 0.856], ["Hf", 0.2579, 0.1661, 0.7245], ["Ta", 0.842, 0.3196, 0.786], ["O", 0.4986, 0.4988, 0.9638], ["O", 0.6613, 0.7666, 0.8104], ["O", 0.5718, 0.543, 0.77], ["O", 0.326, 0.1349, 0.6458], ["O", 0.2996, 0.9431, 0.8102], ["O", 0.3422, 0.774, 0.8556], ["O", 0.1456, 0.9821, 0.6968], ["O", 0.3349, 0.6914, 0.9651], ["Ta", 0.3296, 0.8325, 0.9393], ["O", 0.9423, 0.3399, 0.7481], ["O", 0.6868, 0.362, 0.6448], ["O", 0.5402, 0.1299, 0.858], ["O", 0.1666, 0.8288, 0.9651], ["O", 0.7448, 0.383, 0.7011], ["O", 0.6314, 0.1051, 0.7349], ["O", 0.2569, 0.6725, 0.9123], ["Ta", 0.8385, 0.5097, 0.6681], ["O", 0.8279, 0.6547, 0.6454], ["O", 0.9603, 0.6316, 0.9123], ["O", 0.6929, 0.8681, 0.646], ["O", 0.7519, 0.2588, 0.9047], ["Ta", 0.5619, 0.4868, 0.8741], ["O", 0.327, 0.651, 0.6449], ["O", 0.8472, 0.1395, 0.9629], ["Ta", 0.3362, 0.6916, 0.7236], ["O", 0.1875, 0.3355, 0.9621], ["O", 0.841, 0.4435, 0.8156], ["Hf", 0.5064, 0.3547, 0.7927], ["Ta", 0.9682, 0.8433, 0.7177], ["O", 0.8346, 0.7999, 0.7516], ["O", 0.477, 0.9518, 0.9096], ["O", 0.2578, 0.3254, 0.7016], ["Ta", 0.5077, 0.7562, 0.8368], ["O", 0.8606, 0.6767, 0.9635], ["O", 0.4786, 0.9966, 0.6463], ["O", 0.4507, 0.6487, 0.7002], ["O", 0.4281, 0.144, 0.7008], ["Hf", 0.3524, 0.3436, 0.9404], ["Ta", 0.6512, 0.7377, 0.7692], ["Ta", 0.0055, 0.7965, 0.9336], ["O", 0.8279, 0.1616, 0.6438], ["Hf", 0.802, 0.4288, 0.9307], ["O", 0.1311, 0.9472, 0.7514], ["Ta", 0.0751, 0.3239, 0.7224], ["O", 0.1974, 0.8754, 0.9125], ["O", 0.4366, 0.2606, 0.7491], ["O", 0.4865, 0.4951, 0.6455], ["O", 0.9445, 0.1855, 0.6958], ["O", 0.5234, 0.3943, 0.8373], ["O", 0.1767, 0.8413, 0.6458], ["O", 0.514, 0.768, 0.7505]]}, "definitions": "The barrier for holes is the channel's valence edge less the insulator's, and that for electrons is the insulator's conduction edge less the channel's. By our own rule, the glass's valence edge passes over one filled level for every 20 anions, which in oxides usually puts it 0.2 to 0.7 eV under the highest, and with nitrogen can put it further. Its conduction edge passes over up to as many empty levels that are spread over fewer than ten atoms.", "run_times": ["r²SCAN and HSE06 on the channel's crystal (8 atoms): 8 s on 16 vCPUs (Intel Xeon).", "melt, quench and vibrations of the glass with PET-MAD, 6 runs (102 atoms): 1,448 to 2,273 s each on 4 vCPUs (AMD EPYC).", "r²SCAN relaxation of the glass in the DFT code, 6 runs (102 atoms): 154 to 651 s each on 16 vCPUs (AMD EPYC, Intel Xeon).", "levels of the glass in the DFT code, once with HSE06 and twice with dielectric-dependent PBE0, 6 runs (102 atoms): 283 to 591 s each on 16 vCPUs (AMD EPYC, Intel Xeon).", "melt and quench of the insulator on the channel with PET-MAD, 10 runs (265 atoms): 803 to 2,076 s each on 16 vCPUs (AMD EPYC, Intel Xeon).", "r²SCAN relaxation of the stack in the DFT code, 10 runs (361 atoms): 167 to 781 s each on 16 vCPUs (AMD EPYC, Intel Xeon)."]}